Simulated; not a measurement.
{"formula": "LiCoBr3", "space_group": "Ama2", "property": "effective masses", "method": {"name": "r²SCAN+U+rVV10 without spin–orbit coupling or phonons, as the bare bands' conductivity masses, averaged over each edge's carriers at 300 K", "program": "The DFT code and BoltzTraP2 26.3.1"}, "notes": ["The layers lie in the ac plane.", "A carrier's mass is the harmonic mean over directions.", "The distance to the next band is the least at one k-point, among the states within 0.1 eV of the edge.", "The masses are averaged over magnetic domains.", "The moments are held in their order, which a real crystal may have lost at 300 K. Another order, even of nearly the same energy, can halve or double a heavy mass.", "Values are capped at 50 mₑ. A heavier mass is only rough, and the interpolation's noise can make it far too light.", "These masses can depend strongly on the U, and with the same U two codes differed by a quarter in one of our tests. Real carriers in such a crystal may hop as small polarons, which are left out.", "The remaining notes are on the crystal's structure and ground state.", "In our tests on five chlorides and bromides, the gap in r²SCAN with a U was up to 1.5 eV too narrow.", "r²SCAN+U+rVV10 can choose the wrong magnetic order, or give one to a crystal that really has none."], "caution": "Some of these results are doubtful; see the notes after them.", "values": {"electron_mass_mₑ": 10, "electron_masses_by_direction_mₑ": {"along c": 4.3, "along a": 26, "along b": "over 50"}, "electron_mass_within_layers_mₑ": 7.3, "electron_density_of_states_mass_mₑ": 8.6, "effective_density_of_conduction_states_at_300_K_per_cm3": 6.3e+20, "distance_to_the_next_conduction_band_of_its_spin_eV": 0.0, "hole_mass_mₑ": 2.3, "hole_masses_by_direction_mₑ": {"along a": 1.0, "along c": 3.2, "along b": 19}, "hole_mass_within_layers_mₑ": 1.6, "hole_density_of_states_mass_mₑ": 3.9, "effective_density_of_valence_states_at_300_K_per_cm3": 2e+20, "distance_to_the_next_valence_band_of_its_spin_eV": 0.01}, "structure": {"cell": {"a": 3.915, "b": 21.849, "c": 6.439}, "sites": [["Li", "4b", 0.25, 0.178, 0], ["Co", "4b", 0.25, 0.3745, 0.057], ["Br", "4b", 0.25, 0.0731, 0.698], ["Br", "4b", 0.25, 0.2769, 0.2346], ["Br", "4b", 0.25, 0.3814, 0.6887]], "relaxed_in": "r²SCAN+U+rVV10 (U = 2.3 eV on Co)", "starting_structure": "a calculated one from the Alexandria database"}, "ground_state": {"method": "r²SCAN+U+rVV10", "program": "dft", "energy_above_hull_meV_per_atom": 51, "magnetic_order": "antiferromagnetic"}, "notes_on_the_results": {"notes": ["Electrons: 4.27 mₑ along c, 26.2 along a and 65 along b, with a harmonic mean of 10.4. Within the layers the mass runs from 4.27 mₑ along c to 26.2 along a, with a harmonic mean of 7.34. Their density-of-states mass, with all bands and valleys, is 8.59 mₑ. At the edge's own wavevector, the next band of its spin lies 0.05 eV higher. Among the states within 0.1 eV of the edge, that vertical distance falls to zero.", "The magnetic cell is twice as large as the crystal's primitive cell. That folds the bands, so the next band can be the same one, brought from another wavevector."], "on_the_method": {"known_error": "We have no test on magnets or on bands as narrow as its electrons', whose masses depend strongly on the functional and the U, and whose real carriers often hop as small polarons."}}, "run_times": {"this_property": ["r²SCAN+U+rVV10 single point with band energies, 5 runs (20 atoms, 72 k-points, spin-polarised): from 28 s (bands at 43 k-points) to 6.5 min (bands at 320 k-points) on 16 vCPUs, summing to 17 min.", "BoltzTraP2, band interpolation and Boltzmann transport (20 atoms, 26 bands, 348 irreducible k-points): 8 s on 4 vCPUs (Intel Xeon).", "Together these used 4.4 vCPU-hours."]}}